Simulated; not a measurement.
{"formula": "La2Pt3Sn", "space_group": "P6_3/mmc", "property": "orbital make-up of the electronic states", "method": {"name": "r²SCAN, with Löwdin's projections of the states", "program": "our DFT code", "known_error": "In our tests on 61 crystals, our DFT code and VASP agreed within 0.05 eV on a centre and 1 point on a share nine times in ten, but another choice of orbitals often changes a share by 10 to 60% of itself, and typically moves a centre by 0.1 eV, or by 0.3 for an early metal's d and 0.7 for a metal's p."}, "notes": ["Our DFT code projects the states on free atoms' orbitals, made orthogonal by Löwdin's method, and our own script averages over energy, so counts and shares are approximate.", "A shell's centre is the mean energy of the middle 80% of its filled states, over all its element's atoms, and its marks are the means around their 10% and 90% points. Its count includes its share of the bonds, so a formally empty shell has one too.", "Energies are from the Fermi level, and states are counted down to −12 eV, or −17 for La 5d, Sn 5s and Sn 5p. A shell may have gaps between its marks, so its centre is a mean and needn't be a level. Weight in a distant band can pull a mark far out, and the centre too.", "Densities of states are of both spins, and are converged to about 5%, except beside narrow peaks and in dips. Those at the Fermi level are averaged over about 0.1 eV, so beside a steep edge they take in its tail.", "The rest of the states lies in shells that aren't named, such as most elements' outer s, or in no orbital, as between the atoms. Most metals' empty p shells aren't projected on, so their neighbours' counts and shares take in part of that weight.", "The d shell of La is wide enough to take in part of the neighbours' states, so its weight in the filled states and at the Fermi level can be too high.", "The f shell of La is empty in the free atom, so its count is mixed in from other states, and its weight in the filled states and at the Fermi level depends much on the projection.", "These states are calculated without spin–orbit coupling, which would split Pt 5d and Sn 5p."], "values": {"filled_shells": {"La 5d": {"electrons_per_atom": 1.9, "centre_eV": -2.84, "lower_mark_eV": -5.9, "upper_mark_eV": -0.4}, "La 4f": {"electrons_per_atom": 0.2, "centre_eV": -2.1, "lower_mark_eV": -4.6, "upper_mark_eV": -0.3}, "Pt 5d": {"electrons_per_atom": 9.0, "centre_eV": -3.26, "lower_mark_eV": -4.9, "upper_mark_eV": -1.5}, "Sn 5s": {"electrons_per_atom": 1.4, "centre_eV": -7.7, "lower_mark_eV": -8.7, "upper_mark_eV": -2.8}, "Sn 5p": {"electrons_per_atom": 2.8, "centre_eV": -2.5, "lower_mark_eV": -4.8, "upper_mark_eV": -0.4}}, "states_at_the_fermi_level_per_eV_per_atom": 0.78, "mean_states_per_eV_per_atom_in_ranges_from_the_fermi_level": {"−1.5 to 0 eV": 0.52, "−0.3 to 0 eV": 0.68, "0 to 0.3 eV": 0.62, "0 to 1.5 eV": 0.73}, "shares_at_the_fermi_level_percent": {"Pt 5d": 53, "La 5d": 19, "Sn 5p": 16, "La 4f": 4, "the rest": 8}, "states_at_the_fermi_level_per_eV_per_atom_of_its_element": {"La 5d": 0.44, "La 4f": 0.084, "Pt 5d": 0.83, "Sn 5s": 0.019, "Sn 5p": 0.76}}, "structure": {"cell": {"a": 4.537, "c": 16.364}, "sites": [["La", "4e", 0, 0, 0.1191], ["Pt", "2c", "1/3", "2/3", 0.25], ["Pt", "4f", "1/3", "2/3", 0.5011], ["Sn", "2d", "1/3", "2/3", 0.75]], "relaxed_in": "r²SCAN", "starting_structure": "a calculated one from the Alexandria database"}, "ground_state": {"method": "r²SCAN", "program": "our DFT code", "energy_above_hull_meV_per_atom": 77, "magnetic_order": "none"}, "notes_on_the_results": {"notes": ["Within 1.5 eV of the Fermi level the density of states, per eV and atom and averaged over about 0.1 eV, is highest (1.21) at the upper end of that range. Within 1.5 eV of the Fermi level it is lowest (0.30) at −1.20 eV."]}, "run_times": {"this_property": ["Our DFT code, r²SCAN single point with density of states (12 atoms, 243 k-points, 1,156-point k-mesh for the density of states): 27 s on 16 vCPUs (Intel Xeon)."]}}